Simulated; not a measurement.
{"formula": "MnNi6Sn", "space_group": "P-6m2", "property": "Bader charges", "method": {"name": "r²SCAN, with Bader's analysis of the density", "program": "our DFT code", "known_error": "In our tests on over 100 crystals, our DFT code's and VASP's mean charges of an element differed by 0.01 e in the median, and by about 0.3 e at most, in perchlorates, where our DFT code's match a calculation with all the electrons."}, "notes": ["A Bader charge is not an oxidation state: in a salt it's usually smaller, and in an alloy it also counts how the atoms share the space.", "Our own script averages the atoms' charges, and gives any maximum of the density on a bond between two like atoms of a non-metal or metalloid to those atoms.", "Electrons between the atoms, as in an electride, count as an atom's unless the density has a maximum there.", "The values leave out spin–orbit coupling.", "The remaining notes are on the crystal's structure and ground state.", "r²SCAN can give a metal moments that are too large, or that the real one lacks, and can choose the wrong order."], "structure": {"cell": {"a": 5.166, "c": 4.152}, "sites": [["Mn", "1a", 0, 0, 0], ["Ni", "3j", 0.5084, 0.4916, 0], ["Ni", "3k", 0.829, 0.171, 0.5], ["Sn", "1d", "1/3", "2/3", 0.5]], "relaxed_in": "r²SCAN", "starting_structure": "a calculated one from the Alexandria database"}, "values": {"mean_charges_e": {"Mn": 0.71, "Ni": -0.21, "Sn": 0.55}, "mean_basin_volumes_Å3": {"Mn": 10.8, "Ni": 11.8, "Sn": 14.7}}, "ground_state": {"method": "r²SCAN", "program": "our DFT code", "energy_above_hull_meV_per_atom": 58, "magnetic_order": "ferromagnetic"}, "run_times": {"this_property": ["Our DFT code, r²SCAN single point with Bader charges (8 atoms, 1,200 k-points, spin-polarised): 6.4 min on 4 vCPUs (Intel Xeon)."]}}